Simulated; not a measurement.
{"formula": "NbAu2", "space_group": "P6/mmm", "property": "relaxed structure and ground state", "method": {"name": "PBEsol", "program": "dft", "in_general": "The crystal is relaxed with density functional theory in a plane-wave PAW code, using PBEsol, a GGA functional, with spin. DFT starts from a learned potential's guess (PET-MAD or PET-OMat) where that lies near the starting structure, and from the starting structure too where the guess goes far. A few collinear magnetic orders are tried wherever a moment survives, and the relaxation keeps the starting symmetry unless such an order lowers it. All this is at 0 K, for perfectly ordered crystals, without zero-point energy, spin–orbit coupling, a Hubbard U or long-range dispersion forces."}, "structure": {"cell": {"a": 4.622, "c": 2.728}, "sites": [["Nb", "1a", 0, 0, 0], ["Au", "2d", "1/3", "2/3", 0.5]], "relaxed_in": "PBEsol", "starting_structure": "a measured one from the Crystallography Open Database", "before_relaxation": {"space_group": "P6/mmm", "cell": {"a": 4.61, "c": 2.72}, "sites": [["Nb", "1a", 0, 0, 0], ["Au", "2d", "1/3", "2/3", 0.5]]}}, "values": {"volume_Å3_per_atom": 16.82, "density_g_per_cm3": 16.02, "formation_energy_eV_per_atom": -0.203, "band_gap_eV": 0.0, "magnetic_order": "none"}, "measured": ["Measured at an unlisted temperature: a = 4.610 Å and c = 2.720 Å (Naturwissenschaften 47, 512, 1960; COD 1510446). The relaxed volume is 0.8% larger."], "notes_on_the_results": {"notes": ["Relaxed NbAu₂: space group P6/mmm, 3 atoms in the primitive cell, 16.82 Å³ per atom, 16.02 g/cm³", "Neighbours: Nb has 2 Nb at 2.73 Å and 12 Au at 3.00 Å. Au has 5 Au (3 at 2.67 and 2 at 2.73 Å) and 6 Nb at 3.00 Å.", "Formation energy: −0.203 eV per atom, from bcc Nb (space group Im-3m) and fcc Au (space group Fm-3m).", "Magnetism: no moments. No lower state came from starting with parallel spins. The first, coarse run had moments, which died in the relaxation.", "Band gap (PBEsol): none, so it is a metal. The density of states at the Fermi level, averaged over about 0.1 eV, is 0.29 per eV per atom."]}, "run_times": {"this_calculation": ["PBEsol single point, 4 runs (3 atoms): from 3 s (832 k-points, light settings) to 10 s (832 k-points, spin-polarised, light settings) on 4 vCPUs, summing to 26 s.", "PBEsol relaxation, 3 runs (3 atoms, 6 steps): from 7 s (896 k-points, spin-polarised) to 42 s (5,400 k-points) on 4 vCPUs, summing to 72 s.", "PBEsol single point with band energies (3 atoms, 1,134 k-points, bands at 320 k-points): 6 s on 4 vCPUs (AMD EPYC).", "Together these used 6.9 vCPU-minutes."]}}